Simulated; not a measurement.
{"formula": "Cs2LiAsS4", "space_group": "Cmc2_1", "property": "band gap", "method": {"name": "HSE06, without phonons or spin–orbit coupling, but for the values that name the coupling", "program": "dft", "known_error": "In our tests on 150 semiconductors to which it gave 1 to 4 eV, HSE06 missed the measured gap by 0.3 eV on average, and was up to about 1 eV too narrow in ionic ones."}, "notes": ["Coordinates of k are in the reciprocal axes of the conventional cell."], "caution": "The crystal's structure or ground state is in some doubt; see the notes after the results.", "structure": {"cell": {"a": 7.073, "b": 13.682, "c": 9.748}, "sites": [["Cs", "4a", 0, 0.0645, 0], ["Cs", "4a", 0, 0.3808, 0.1349], ["Li", "4a", 0, 0.216, 0.4291], ["As", "4a", 0, 0.3214, 0.6997], ["S", "4a", 0, 0.1639, 0.672], ["S", "4a", 0, 0.384, 0.4942], ["S", "8b", 0.2504, 0.1268, 0.3053]], "relaxed_in": "r²SCAN+rVV10", "starting_structure": "a calculated one from the Open Quantum Materials Database"}, "values": {"band_gap_eV": 2.99, "gap_type": "indirect", "valence_top_at": "zone-boundary point k = (0, 1, 0)", "conduction_bottom_at": "Γ", "least_direct_gap_eV": 3.04, "least_direct_gap_at": "Γ", "band_gap_with_spin_orbit_eV": 2.99}, "ground_state": {"method": "r²SCAN+rVV10", "program": "dft", "energy_above_hull_meV_per_atom": 20, "band_gap_eV": 2.22, "magnetic_order": "none"}, "notes_on_the_results": {"notes": ["Spin–orbit coupling doesn't change the gap in r²SCAN on this structure, and so is taken not to change HSE06's.", "The remaining notes are on the crystal's structure and ground state.", "The crystal lies 20 meV per atom above another structure of this formula, one from our own calculations in space group Fddd."]}, "run_times": {"this_property": ["HSE06 single point with band energies (16 atoms, 32 k-points, bands at 1 k-point): 54 s on 32 vCPUs (Intel Xeon).", "r²SCAN single point, 2 runs (16 atoms): 16 s (24 k-points) and 41 s (108 k-points) on 4 vCPUs (Intel Xeon).", "r²SCAN single point with band energies (16 atoms, 24 k-points, bands at 49 k-points): 20 s on 16 vCPUs (Intel Xeon).", "r²SCAN single point with band energies (16 atoms, 24 k-points, bands at 15 k-points): 21 s on 4 vCPUs (Intel Xeon).", "r²SCAN+SOC single point with band energies (16 atoms, 24 k-points, with a search for the band edges over many further k-points): 5.4 min on 16 vCPUs (Intel Xeon).", "Together these used 2.1 vCPU-hours.", "Of these, the runs added for a study of the band edges with spin–orbit coupling (methods run: r²SCAN, r²SCAN+SOC) used 97 vCPU-minutes.", "A calculation may also rest on runs that weren't added for it."]}}